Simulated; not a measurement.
{"material": "amorphous TiO₂ on Si₃Ge", "family": "amorphous insulators on silicon, germanium and other cubic channels", "design": {"channel": "Si3Ge", "host": "Ti", "guest": null, "share": 0.2, "nitrogen": 0}, "what": "one periodic stack of amorphous TiO₂ and Si₃Ge(001), with two interfaces", "formula": "Ti39Ge24O94Si64", "method": "A stack is periodic, with two abrupt interfaces on Si₃Ge(001), and has no native oxide, interlayer, hydrogen or fixed charge. The insulator has just enough extra anions to take the electrons of the faces' cut bonds. The channel is an unstrained, ordered cell of eight atoms, and not a random alloy. The insulator was melted and quenched between the faces by the learned potential PET-MAD, with every mass set to 25 u, under restraints that keep the channel whole, its back bonds free of anions, the anions apart and the film unpolarised. Then r²SCAN relaxed it for up to about eight steps at one k-point, with the channel's inner planes held, and lined up the two sides by the potentials at their atoms. The insulator's edges are medians over 6 cells of the glass alone, which PET-MAD quenched and r²SCAN relaxed. They are from PBE0 with 1/ε∞ of exact exchange, in one snapshot of PET-MAD's zero-point and 300 K vibrations. The channel's edges are HSE06's at r²SCAN's lattice, with the valence edge raised as spin–orbit coupling raises r²SCAN's. The code is our DFT code, but for the channel's lattice and spin–orbit shift and the glass's ε∞, which are VASP's.", "check_against_measurements": {"summary": "This method failed its check, against internal photoemission from one group on 12 channels and photoemission from seven groups on silicon. Between channels, a change in the insulator's conduction edge over the channel's valence edge was 0.68 eV off (root mean square), where 0.5 was allowed and predicting no change gives 0.70. A change of insulator was 0.69 eV off for electrons, against 0.64, and 0.87 for holes, against 0.92. Without silica, both were about twice as far off as predicting no change. Against internal photoemission, the conduction edges of insulators other than silica lay 0.5 eV too low on silicon, on average, and 0.5 eV too high on germanium. Barriers for holes were 0.7 eV too high on average, and Al₂O₃'s and HfO₂'s on silicon 0.9 to 2.3 eV too high. Nine of the alloy channels weren't compared, SiGe among them. The channel's gap, which the barrier for electrons subtracts, is unchecked, as are the density, the permittivity and the bonds.", "properties": {}}, "caveats": ["The potential feels no long-range field, and it sets where the ions near the interface end up, and so the interface's dipole. Melting eight pairs again in r²SCAN moved their mean barriers by up to 0.7 eV, and the standard errors leave that out.", "A stack has a gap if r²SCAN gives it over 0.3 eV at its one k-point. The others are averaged in, and the mean is unsound if they are the majority.", "By our own rule, a cell is partly crystallised if its cations' strongest Bragg peak is over half a perfect crystal's. Glassy ones have 0.15 to 0.4 of it, and some lie between.", "The hybrid's gaps of these glasses can miss those of real films by about 2 eV either way. Silica's is 9.9 eV against a measured 8.9 (Afanas'ev and Stesmans, 2000)."], "against_photoemission": "This very pair wasn't compared. In the check's TiO₂ on Si, the barrier for holes is 1.13 eV above one group's measured value. This design may miss by another amount.", "this_stack": {"electron_barrier_ev": 0.473, "hole_barrier_ev": 3.273, "r2scan_gap_at_one_k_point_ev": 0.477}, "mean_of_all_stacks": {"electron_barrier_ev": null, "hole_barrier_ev": null, "percent_with_a_gap": 40.0}, "partly_crystallised": false, "strongest_bragg_peak_of_the_cations": 0.232, "mean_atom_of_the_channel_faces": {"bonds_to_insulator_anions": 2.0, "bonds_to_insulator_cations": 0.0, "bonds_along_the_face": 0.0, "share_with_under_four_bonds": 0.0}, "largest_force_left_ev_angstrom": 0.101, "quench_ps": 13.8, "structure_from_learned_potential": {"lattice_angstrom": [[10.99, 0.0, 0.0], [0.0, 10.99, 0.0], [0.0, 0.0, 30.866]], "sites_fractional": [["Si", 0.9863, 0.9853, 0.4401], ["Si", 0.2812, 0.275, 0.4541], ["Si", 0.9887, 0.5201, 0.448], ["Si", 0.2177, 0.7019, 0.4532], ["Si", 0.5282, 0.0279, 0.4378], ["Si", 0.7299, 0.2311, 0.4427], ["Si", 0.499, 0.4686, 0.4481], ["Si", 0.7713, 0.7955, 0.4497], ["Ge", 0.1174, 0.3709, 0.4094], ["Si", 0.3728, 0.134, 0.4024], ["Ge", 0.1281, 0.8588, 0.4041], ["Si", 0.3796, 0.618, 0.4085], ["Ge", 0.6219, 0.3671, 0.3972], ["Si", 0.8776, 0.1284, 0.3996], ["Ge", 0.6283, 0.8757, 0.3985], ["Si", 0.8672, 0.6387, 0.4027], ["Si", 0.0036, 0.2518, 0.3575], ["Ge", 0.2496, 0.9983, 0.3589], ["Si", 0.9983, 0.748, 0.3561], ["Ge", 0.2494, 0.4975, 0.3601], ["Si", 0.4944, 0.2468, 0.3541], ["Ge", 0.7536, 0.0035, 0.3542], ["Si", 0.4958, 0.7449, 0.3588], ["Ge", 0.7501, 0.5043, 0.3569], ["Si", 0.1236, 0.1264, 0.3116], ["Si", 0.3764, 0.3736, 0.3116], ["Si", 0.1236, 0.6264, 0.3116], ["Si", 0.3764, 0.8736, 0.3116], ["Si", 0.6236, 0.1264, 0.3116], ["Si", 0.8764, 0.3736, 0.3116], ["Si", 0.6236, 0.6264, 0.3116], ["Si", 0.8764, 0.8736, 0.3116], ["Si", 0.9986, 0.0014, 0.268], ["Si", 0.2514, 0.2486, 0.268], ["Si", 0.9986, 0.5014, 0.268], ["Si", 0.2514, 0.7486, 0.268], ["Si", 0.4986, 0.0014, 0.268], ["Si", 0.7514, 0.2486, 0.268], ["Si", 0.4986, 0.5014, 0.268], ["Si", 0.7514, 0.7486, 0.268], ["Ge", 0.1236, 0.3736, 0.2235], ["Si", 0.3764, 0.1264, 0.2235], ["Ge", 0.1236, 0.8736, 0.2235], ["Si", 0.3764, 0.6264, 0.2235], ["Ge", 0.6236, 0.3736, 0.2235], ["Si", 0.8764, 0.1264, 0.2235], ["Ge", 0.6236, 0.8736, 0.2235], ["Si", 0.8764, 0.6264, 0.2235], ["Si", 0.9986, 0.2486, 0.178], ["Ge", 0.2514, 0.0014, 0.178], ["Si", 0.9986, 0.7486, 0.178], ["Ge", 0.2514, 0.5014, 0.178], ["Si", 0.4986, 0.2486, 0.178], ["Ge", 0.7514, 0.0014, 0.178], ["Si", 0.4986, 0.7486, 0.178], ["Ge", 0.7514, 0.5014, 0.178], ["Si", 0.1236, 0.1264, 0.1335], ["Si", 0.3764, 0.3736, 0.1335], ["Si", 0.1236, 0.6264, 0.1335], ["Si", 0.3764, 0.8736, 0.1335], ["Si", 0.6236, 0.1264, 0.1335], ["Si", 0.8764, 0.3736, 0.1335], ["Si", 0.6236, 0.6264, 0.1335], ["Si", 0.8764, 0.8736, 0.1335], ["Si", 0.9999, 0.9978, 0.0914], ["Si", 0.2535, 0.2474, 0.0908], ["Si", 0.0013, 0.499, 0.0892], ["Si", 0.2521, 0.7455, 0.0905], ["Si", 0.5015, 0.001, 0.0901], ["Si", 0.7542, 0.245, 0.0903], ["Si", 0.5009, 0.4988, 0.0907], ["Si", 0.7544, 0.7475, 0.0908], ["Ge", 0.1206, 0.3631, 0.0458], ["Si", 0.3868, 0.1327, 0.0467], ["Ge", 0.1133, 0.8585, 0.0482], ["Si", 0.3812, 0.6279, 0.0467], ["Ge", 0.6207, 0.3617, 0.0477], ["Si", 0.8827, 0.1248, 0.0469], ["Ge", 0.6266, 0.8721, 0.0474], ["Si", 0.8823, 0.6285, 0.0459], ["Si", 0.029, 0.2108, 0.0004], ["Ge", 0.2403, 0.004, 0.014], ["Si", 0.9718, 0.7698, 0.9971], ["Ge", 0.2703, 0.4784, 0.0067], ["Si", 0.4854, 0.2712, 0.9967], ["Ge", 0.7671, 0.9889, 0.0023], ["Si", 0.5328, 0.7223, 0.0044], ["Ge", 0.7386, 0.5059, 0.0074], ["O", 0.9268, 0.9973, 0.9004], ["Ti", 0.0432, 0.2454, 0.7249], ["O", 0.1889, 0.7264, 0.6761], ["O", 0.7077, 0.3855, 0.5696], ["O", 0.3312, 0.2191, 0.8427], ["O", 0.4765, 0.33, 0.7743], ["O", 0.3908, 0.4508, 0.8948], ["Ti", 0.5642, 0.8348, 0.6986], ["Ti", 0.3246, 0.258, 0.5601], ["O", 0.6261, 0.6145, 0.9932], ["Ti", 0.348, 0.0253, 0.9206], ["Ti", 0.5475, 0.8237, 0.9043], ["O", 0.5218, 0.0571, 0.8087], ["O", 0.6328, 0.1235, 0.4539], ["O", 0.901, 0.4915, 0.4892], ["Ti", 0.5217, 0.1433, 0.6745], ["Ti", 0.954, 0.1562, 0.9008], ["Ti", 0.8066, 0.5419, 0.8041], ["O", 0.3244, 0.1838, 0.9284], ["O", 0.2821, 0.4839, 0.8115], ["Ti", 0.1242, 0.4895, 0.7833], ["O", 0.6432, 0.1552, 0.6153], ["Ti", 0.8012, 0.8197, 0.7508], ["O", 0.4366, 0.8635, 0.7367], ["O", 0.3954, 0.9204, 0.5929], ["O", 0.0725, 0.0592, 0.4737], ["Ti", 0.6838, 0.0329, 0.7988], ["O", 0.8143, 0.9161, 0.8074], ["O", 0.8066, 0.5828, 0.6437], ["O", 0.1367, 0.2912, 0.6802], ["Ti", 0.2434, 0.688, 0.7339], ["O", 0.7797, 0.4545, 0.9556], ["O", 0.7049, 0.7428, 0.7017], ["O", 0.6335, 0.9465, 0.5571], ["O", 0.1543, 0.5425, 0.7297], ["O", 0.6329, 0.2475, 0.6963], ["Ti", 0.4137, 0.2855, 0.8919], ["O", 0.0276, 0.0768, 0.7326], ["Ti", 0.3146, 0.7854, 0.5532], ["O", 0.0991, 0.3271, 0.7722], ["O", 0.5106, 0.9928, 0.9069], ["O", 0.7409, 0.1748, 0.7794], ["Ti", 0.0997, 0.5919, 0.92], ["Ti", 0.4248, 0.179, 0.7913], ["O", 0.8723, 0.8725, 0.9853], ["O", 0.3883, 0.3764, 0.4652], ["Ti", 0.1906, 0.0858, 0.8345], ["O", 0.7043, 0.7695, 0.4952], ["O", 0.3347, 0.0216, 0.6714], ["O", 0.7168, 0.8035, 0.6106], ["Ti", 0.4709, 0.9859, 0.5392], ["O", 0.4399, 0.7286, 0.8778], ["O", 0.2355, 0.1145, 0.5838], ["O", 0.3363, 0.4884, 0.658], ["O", 0.1297, 0.1068, 0.9924], ["O", 0.5059, 0.7874, 0.9592], ["O", 0.5717, 0.4525, 0.6336], ["O", 0.7118, 0.0373, 0.8621], ["Ti", 0.8377, 0.4169, 0.9035], ["Ti", 0.7386, 0.294, 0.7388], ["O", 0.8916, 0.86, 0.6926], ["O", 0.7589, 0.2988, 0.488], ["Ti", 0.2621, 0.9864, 0.62], ["O", 0.1999, 0.528, 0.9591], ["O", 0.2182, 0.3484, 0.5905], ["O", 0.3864, 0.6129, 0.7405], ["O", 0.0908, 0.5331, 0.6295], ["Ti", 0.7004, 0.5341, 0.6011], ["O", 0.0948, 0.9781, 0.6529], ["O", 0.1774, 0.8449, 0.5928], ["O", 0.307, 0.6573, 0.5956], ["Ti", 0.6538, 0.1346, 0.9056], ["O", 0.4484, 0.3688, 0.5627], ["O", 0.7215, 0.059, 0.9541], ["O", 0.7536, 0.6043, 0.5498], ["O", 0.5903, 0.9732, 0.6636], ["Ti", 0.4419, 0.5941, 0.6312], ["O", 0.48, 0.7195, 0.6657], ["Ti", 0.7468, 0.4534, 0.5125], ["O", 0.2027, 0.6339, 0.8775], ["Ti", 0.1418, 0.6888, 0.6245], ["Ti", 0.5586, 0.3099, 0.6006], ["O", 0.9791, 0.8156, 0.7599], ["Ti", 0.4261, 0.4891, 0.7792], ["Ti", 0.8357, 0.8873, 0.8672], ["O", 0.8815, 0.8934, 0.4604], ["O", 0.2784, 0.9497, 0.5228], ["Ti", 0.161, 0.0592, 0.5244], ["O", 0.3847, 0.3762, 0.988], ["O", 0.5634, 0.634, 0.5883], ["O", 0.2545, 0.7212, 0.5036], ["O", 0.6688, 0.9286, 0.7477], ["O", 0.2598, 0.9882, 0.8742], ["O", 0.2457, 0.2229, 0.5042], ["O", 0.4592, 0.1418, 0.5511], ["Ti", 0.3335, 0.9881, 0.7304], ["O", 0.0716, 0.1796, 0.8613], ["O", 0.2998, 0.937, 0.9666], ["Ti", 0.1954, 0.4114, 0.6439], ["O", 0.7676, 0.4994, 0.8601], ["O", 0.4963, 0.5617, 0.8221], ["O", 0.9741, 0.7632, 0.6187], ["O", 0.8529, 0.0029, 0.6177], ["O", 0.0992, 0.9564, 0.8172], ["O", 0.9814, 0.2414, 0.9524], ["Ti", 0.9987, 0.9315, 0.6066], ["Ti", 0.043, 0.9279, 0.7121], ["O", 0.5467, 0.2338, 0.9517], ["O", 0.2763, 0.0885, 0.7787], ["O", 0.4375, 0.239, 0.637], ["O", 0.9723, 0.5366, 0.8011], ["O", 0.0322, 0.0054, 0.5559], ["O", 0.7086, 0.804, 0.8918], ["O", 0.8892, 0.2939, 0.7156], ["O", 0.1971, 0.8824, 0.7329], ["O", 0.6021, 0.499, 0.4853], ["O", 0.0262, 0.7114, 0.9537], ["O", 0.9556, 0.7718, 0.856], ["O", 0.4771, 0.7819, 0.5358], ["O", 0.5591, 0.2398, 0.8714], ["O", 0.731, 0.4389, 0.7668], ["Ti", 0.6903, 0.9979, 0.6116], ["O", 0.992, 0.4734, 0.9031], ["Ti", 0.6388, 0.7576, 0.5504], ["O", 0.4774, 0.9662, 0.4809], ["Ti", 0.8198, 0.7443, 0.6508], ["Ti", 0.0614, 0.8001, 0.8111], ["O", 0.7641, 0.6899, 0.7839], ["O", 0.4528, 0.1224, 0.7296], ["Ti", 0.362, 0.583, 0.8621], ["O", 0.1833, 0.6962, 0.7908], ["O", 0.1048, 0.607, 0.4601], ["O", 0.8079, 0.2448, 0.8935]]}, "structure_after_r2scan": {"lattice_angstrom": [[10.99, 0.0, 0.0], [0.0, 10.99, 0.0], [0.0, 0.0, 30.866]], "sites_fractional": [["Si", 0.9841, 0.9848, 0.4374], ["Si", 0.2806, 0.279, 0.4499], ["Si", 0.9882, 0.5228, 0.4457], ["Si", 0.2164, 0.7038, 0.451], ["Si", 0.5261, 0.0302, 0.4347], ["Si", 0.7265, 0.2297, 0.4413], ["Si", 0.4974, 0.4714, 0.4451], ["Si", 0.7707, 0.797, 0.4468], ["Ge", 0.1146, 0.3719, 0.4084], ["Si", 0.3716, 0.1364, 0.4006], ["Ge", 0.1275, 0.8596, 0.403], ["Si", 0.3793, 0.6222, 0.4078], ["Ge", 0.6217, 0.3674, 0.3959], ["Si", 0.8757, 0.1295, 0.399], ["Ge", 0.6268, 0.8776, 0.397], ["Si", 0.8659, 0.6403, 0.4017], ["Si", 0.0023, 0.2512, 0.3566], ["Ge", 0.2495, 0.9984, 0.3578], ["Si", 0.9981, 0.7479, 0.3552], ["Ge", 0.2496, 0.4988, 0.3596], ["Si", 0.4949, 0.2471, 0.3529], ["Ge", 0.7541, 0.0045, 0.3532], ["Si", 0.4958, 0.7456, 0.3575], ["Ge", 0.751, 0.5048, 0.356], ["Si", 0.1236, 0.1264, 0.3116], ["Si", 0.3764, 0.3736, 0.3116], ["Si", 0.1236, 0.6264, 0.3116], ["Si", 0.3764, 0.8736, 0.3116], ["Si", 0.6236, 0.1264, 0.3116], ["Si", 0.8764, 0.3736, 0.3116], ["Si", 0.6236, 0.6264, 0.3116], ["Si", 0.8764, 0.8736, 0.3116], ["Si", 0.9986, 0.0014, 0.268], ["Si", 0.2514, 0.2486, 0.268], ["Si", 0.9986, 0.5014, 0.268], ["Si", 0.2514, 0.7486, 0.268], ["Si", 0.4986, 0.0014, 0.268], ["Si", 0.7514, 0.2486, 0.268], ["Si", 0.4986, 0.5014, 0.268], ["Si", 0.7514, 0.7486, 0.268], ["Ge", 0.1236, 0.3736, 0.2235], ["Si", 0.3764, 0.1264, 0.2235], ["Ge", 0.1236, 0.8736, 0.2235], ["Si", 0.3764, 0.6264, 0.2235], ["Ge", 0.6236, 0.3736, 0.2235], ["Si", 0.8764, 0.1264, 0.2235], ["Ge", 0.6236, 0.8736, 0.2235], ["Si", 0.8764, 0.6264, 0.2235], ["Si", 0.9986, 0.2486, 0.178], ["Ge", 0.2514, 0.0014, 0.178], ["Si", 0.9986, 0.7486, 0.178], ["Ge", 0.2514, 0.5014, 0.178], ["Si", 0.4986, 0.2486, 0.178], ["Ge", 0.7514, 0.0014, 0.178], ["Si", 0.4986, 0.7486, 0.178], ["Ge", 0.7514, 0.5014, 0.178], ["Si", 0.1236, 0.1264, 0.1335], ["Si", 0.3764, 0.3736, 0.1335], ["Si", 0.1236, 0.6264, 0.1335], ["Si", 0.3764, 0.8736, 0.1335], ["Si", 0.6236, 0.1264, 0.1335], ["Si", 0.8764, 0.3736, 0.1335], ["Si", 0.6236, 0.6264, 0.1335], ["Si", 0.8764, 0.8736, 0.1335], ["Si", 0.9993, 0.9986, 0.0907], ["Si", 0.2542, 0.2465, 0.0902], ["Si", 0.0004, 0.5005, 0.0889], ["Si", 0.2503, 0.7471, 0.0896], ["Si", 0.5002, 0.0029, 0.0896], ["Si", 0.7516, 0.2476, 0.0896], ["Si", 0.4993, 0.4999, 0.0897], ["Si", 0.7535, 0.7494, 0.0907], ["Ge", 0.1221, 0.3658, 0.0458], ["Si", 0.3852, 0.1316, 0.0438], ["Ge", 0.1155, 0.8637, 0.0458], ["Si", 0.3793, 0.6301, 0.0447], ["Ge", 0.6197, 0.3652, 0.0449], ["Si", 0.881, 0.1273, 0.0461], ["Ge", 0.6276, 0.8766, 0.0469], ["Si", 0.8804, 0.6312, 0.0449], ["Si", 0.0282, 0.2161, 0.0011], ["Ge", 0.2376, 0.0087, 0.0087], ["Si", 0.9698, 0.7747, 0.9972], ["Ge", 0.2699, 0.478, 0.0051], ["Si", 0.482, 0.2732, 0.9947], ["Ge", 0.7675, 0.9924, 0.0006], ["Si", 0.5311, 0.7301, 0.0039], ["Ge", 0.7327, 0.516, 0.0059], ["O", 0.9264, 0.0249, 0.8971], ["Ti", 0.035, 0.2546, 0.7146], ["O", 0.1405, 0.744, 0.6781], ["O", 0.7083, 0.3927, 0.5678], ["O", 0.334, 0.2398, 0.8385], ["O", 0.4431, 0.359, 0.7648], ["O", 0.3964, 0.4633, 0.8898], ["Ti", 0.5638, 0.8469, 0.697], ["Ti", 0.3293, 0.2602, 0.5549], ["O", 0.6219, 0.6235, 0.9886], ["Ti", 0.3392, 0.0299, 0.9124], ["Ti", 0.5499, 0.8348, 0.9048], ["O", 0.5331, 0.095, 0.7992], ["O", 0.6297, 0.1227, 0.4539], ["O", 0.8988, 0.4953, 0.4869], ["Ti", 0.5129, 0.1488, 0.669], ["Ti", 0.9565, 0.183, 0.9008], ["Ti", 0.7838, 0.5371, 0.802], ["O", 0.3201, 0.1874, 0.9219], ["O", 0.251, 0.4987, 0.8104], ["Ti", 0.0943, 0.4728, 0.7857], ["O", 0.6384, 0.1591, 0.608], ["Ti", 0.8055, 0.8255, 0.7481], ["O", 0.4402, 0.8861, 0.7349], ["O", 0.3884, 0.9259, 0.5884], ["O", 0.0713, 0.0631, 0.4698], ["Ti", 0.6908, 0.0479, 0.7933], ["O", 0.813, 0.9225, 0.8045], ["O", 0.8028, 0.5887, 0.6407], ["O", 0.1346, 0.2975, 0.6713], ["Ti", 0.1974, 0.7122, 0.738], ["O", 0.7694, 0.4632, 0.9532], ["O", 0.7041, 0.7517, 0.6994], ["O", 0.6285, 0.9469, 0.5527], ["O", 0.0997, 0.5723, 0.7407], ["O", 0.6322, 0.2487, 0.6897], ["Ti", 0.418, 0.2973, 0.8909], ["O", 0.0123, 0.0897, 0.7207], ["Ti", 0.3088, 0.788, 0.5516], ["O", 0.0977, 0.3188, 0.7646], ["O", 0.5052, 0.9995, 0.9008], ["O", 0.7636, 0.1779, 0.7695], ["Ti", 0.095, 0.5946, 0.9204], ["Ti", 0.4179, 0.2051, 0.7855], ["O", 0.8721, 0.8768, 0.9821], ["O", 0.3863, 0.3802, 0.4624], ["Ti", 0.185, 0.1201, 0.8312], ["O", 0.6983, 0.7731, 0.4918], ["O", 0.3338, 0.0281, 0.6665], ["O", 0.7096, 0.8062, 0.6078], ["Ti", 0.4655, 0.9833, 0.5331], ["O", 0.444, 0.7364, 0.8784], ["O", 0.2317, 0.1233, 0.5791], ["O", 0.3317, 0.4916, 0.655], ["O", 0.1267, 0.1132, 0.9884], ["O", 0.505, 0.8059, 0.9599], ["O", 0.5671, 0.4591, 0.6314], ["O", 0.7121, 0.0545, 0.857], ["Ti", 0.8221, 0.4353, 0.9004], ["Ti", 0.74, 0.3001, 0.7309], ["O", 0.8897, 0.8646, 0.6889], ["O", 0.757, 0.3016, 0.4859], ["Ti", 0.2572, 0.9948, 0.6157], ["O", 0.1903, 0.5164, 0.9572], ["O", 0.2227, 0.3624, 0.5815], ["O", 0.3379, 0.634, 0.7342], ["O", 0.0895, 0.5405, 0.6252], ["Ti", 0.6955, 0.5421, 0.5983], ["O", 0.0884, 0.9901, 0.6462], ["O", 0.1717, 0.8496, 0.5904], ["O", 0.3028, 0.6689, 0.5974], ["Ti", 0.6536, 0.1449, 0.9039], ["O", 0.4573, 0.3679, 0.5567], ["O", 0.7169, 0.0611, 0.951], ["O", 0.7467, 0.6114, 0.547], ["O", 0.5858, 0.9814, 0.6595], ["Ti", 0.4383, 0.6034, 0.6306], ["O", 0.4805, 0.7267, 0.6656], ["Ti", 0.7451, 0.4558, 0.5095], ["O", 0.2013, 0.6422, 0.8796], ["Ti", 0.1281, 0.6997, 0.624], ["Ti", 0.5608, 0.319, 0.5977], ["O", 0.9852, 0.8299, 0.7561], ["Ti", 0.3838, 0.5125, 0.7733], ["Ti", 0.8335, 0.9107, 0.866], ["O", 0.8806, 0.894, 0.4591], ["O", 0.2724, 0.9506, 0.519], ["Ti", 0.1596, 0.0646, 0.5198], ["O", 0.3821, 0.3773, 0.9829], ["O", 0.5549, 0.638, 0.586], ["O", 0.2505, 0.7232, 0.5021], ["O", 0.6723, 0.9366, 0.7443], ["O", 0.246, 0.0013, 0.8647], ["O", 0.2448, 0.2257, 0.4998], ["O", 0.4522, 0.1395, 0.5425], ["Ti", 0.3324, 0.005, 0.7272], ["O", 0.0769, 0.2165, 0.8628], ["O", 0.2875, 0.9465, 0.9583], ["Ti", 0.1961, 0.4173, 0.6353], ["O", 0.7372, 0.5132, 0.858], ["O", 0.4675, 0.5873, 0.8126], ["O", 0.9653, 0.769, 0.6129], ["O", 0.8461, 0.0071, 0.6119], ["O", 0.0706, 0.0183, 0.8085], ["O", 0.977, 0.2569, 0.9541], ["Ti", 0.9929, 0.9374, 0.6006], ["Ti", 0.0398, 0.9373, 0.7044], ["O", 0.541, 0.2382, 0.9479], ["O", 0.2771, 0.1065, 0.7754], ["O", 0.4317, 0.2422, 0.6295], ["O", 0.9426, 0.4964, 0.807], ["O", 0.029, 0.0081, 0.5504], ["O", 0.7109, 0.8211, 0.8904], ["O", 0.8874, 0.3211, 0.7057], ["O", 0.1937, 0.9066, 0.7285], ["O", 0.6006, 0.5022, 0.4826], ["O", 0.0271, 0.715, 0.954], ["O", 0.964, 0.8073, 0.8543], ["O", 0.4707, 0.7832, 0.533], ["O", 0.5609, 0.2529, 0.8691], ["O", 0.7117, 0.4349, 0.7632], ["Ti", 0.6836, 0.0024, 0.6067], ["O", 0.977, 0.4889, 0.8998], ["Ti", 0.6339, 0.7602, 0.5468], ["O", 0.4703, 0.9585, 0.4754], ["Ti", 0.8134, 0.7499, 0.648], ["Ti", 0.0598, 0.855, 0.8096], ["O", 0.7768, 0.6891, 0.779], ["O", 0.4398, 0.1459, 0.7225], ["Ti", 0.3564, 0.5997, 0.861], ["O", 0.1903, 0.7587, 0.7957], ["O", 0.1043, 0.6083, 0.4584], ["O", 0.8051, 0.2614, 0.8923]]}, "definitions": "The barrier for holes is the channel's valence edge less the insulator's, and that for electrons is the insulator's conduction edge less the channel's. By our own rule, the glass's valence edge passes over one filled level for every 20 anions, which in oxides usually puts it 0.2 to 0.7 eV under the highest, and with nitrogen can put it further. Its conduction edge passes over up to as many empty levels that are spread over fewer than ten atoms.", "notes_on_the_results": {"why_null": "Most of this design's stacks have no gap, so charge can cross their interfaces and pin the line-up. The mean barriers are left null, as are those of each stack with no gap."}, "run_times": ["r²SCAN and HSE06 on the channel's crystal in our DFT code (8 atoms): 120 s on 16 vCPUs (Intel Xeon).", "melt, quench and vibrations of the glass with PET-MAD, 6 runs (105 atoms): 1,273 to 3,228 s each on 4 vCPUs (AMD EPYC, Intel Xeon).", "r²SCAN relaxation of the glass in our DFT code, 6 runs (105 atoms): 143 to 1,404 s each on 16 vCPUs (AMD EPYC, Intel Xeon).", "levels of the glass in our DFT code, once with HSE06 and twice with dielectric-dependent PBE0, 6 runs (105 atoms): 282 to 732 s each on 16 vCPUs (AMD EPYC).", "melt and quench of the insulator on the channel with PET-MAD, 10 runs (221 atoms): 599 to 1,635 s each on 16 vCPUs (AMD EPYC, Intel Xeon).", "r²SCAN relaxation of the stack in our DFT code, 10 runs (221 atoms): 167 to 1,242 s each on 16 vCPUs (AMD EPYC, Intel Xeon)."]}